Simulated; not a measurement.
{"formula": "MgSiP2", "space_group": "Pna2_1", "property": "Seebeck coefficient against doping and temperature", "of": {"carriers": "holes"}, "method": {"name": "Boltzmann equation at a constant relaxation time, on HSE06's bands with spin–orbit coupling, as our own script fitted them to its levels and r²SCAN's", "program": "The DFT code and BoltzTraP2 26.3.1", "known_error": "In our only tests with gaps over 1 eV in r²SCAN, on three oxides and TiCoSb, whose gaps reach 2.2 eV, it fell short of all 14 measured coefficients, typically by a third. Our checks add no k-points between the lines that a note describes, so a value can occasionally be off by several times what they show, above all where many bands cross near an edge, as in a supercell."}, "notes": ["Each mass is that of one parabolic band with as many holes and the same conductivity or Seebeck coefficient.", "The values without an axis are for grains of all orientations side by side.", "While one sign of carrier conducts, the coefficient depends on how the relaxation time changes with energy, and not on its length. The second set of values has scattering in proportion to the density of states, which in doped crystals missed measurements by more, nearly always falling short, and sometimes had the wrong sign.", "Doping only moves the Fermi level in the static crystal's bands, which is crude at 10²¹ per cm³. Phonon drag and polarons are left out, and whether the crystal can be so doped or so heated isn't calculated.", "The remaining notes are on the crystal's structure and ground state.", "The gap in r²SCAN is typically 20 to 30% too narrow, by our tests."], "values": {"net_doping_per_cm3": [1e+18, 1e+19, 1e+20, 1e+21], "seebeck_coefficient_microvolt_per_K": {"300 K": [452, 259, 102, 68], "600 K": [577, 382, 208, 119], "900 K": [680, 483, 296, 157]}, "seebeck_coefficient_with_scattering_by_density_of_states_microvolt_per_K": {"300 K": [394, 202, 49, -26], "600 K": [489, 293, 111, -11], "900 K": [564, 366, 176, 24]}, "seebeck_coefficient_by_axis_microvolt_per_K": {"a": {"300 K": [443, 250, 89, 46], "600 K": [550, 353, 175, 86], "900 K": [641, 443, 256, 125]}, "b": {"300 K": [473, 280, 123, 62], "600 K": [601, 405, 226, 111], "900 K": [692, 494, 304, 152]}, "c": {"300 K": [477, 285, 135, 100], "600 K": [654, 458, 285, 165], "900 K": [757, 560, 368, 197]}}, "conductivity_over_relaxation_time_1e18_per_ohm_m_s": {"300 K": [0.047, 0.46, 3.8, 22], "600 K": [0.035, 0.34, 3.0, 20], "900 K": [0.024, 0.24, 2.3, 16]}, "conductivity_over_relaxation_time_by_axis_1e18_per_ohm_m_s": {"a": {"300 K": [0.1, 0.97, 7.3, 27], "600 K": [0.065, 0.63, 5.3, 24], "900 K": [0.038, 0.38, 3.4, 20]}, "b": {"300 K": [0.025, 0.25, 2.5, 19], "600 K": [0.023, 0.23, 2.2, 15], "900 K": [0.017, 0.17, 1.6, 12]}, "c": {"300 K": [0.015, 0.15, 1.5, 21], "600 K": [0.017, 0.17, 1.7, 19], "900 K": [0.017, 0.17, 1.7, 17]}}, "fermi_level_below_the_valence_band_top_eV": {"300 K": [-0.07, -0.01, 0.09, 0.27], "600 K": [-0.21, -0.09, 0.04, 0.23], "900 K": [-0.4, -0.22, -0.04, 0.18]}, "conductivity_mass_in_electron_masses": {"300 K": [0.6, 0.62, 0.75, 1.3], "600 K": [0.81, 0.82, 0.92, 1.4], "900 K": [1.2, 1.2, 1.2, 1.7]}, "seebeck_mass_in_electron_masses": {"300 K": [0.73, 0.73, 0.8, 2.3], "600 K": [0.96, 0.97, 1.1, 2.2], "900 K": [1.4, 1.4, 1.5, 2.2]}, "highest_power_factor_over_relaxation_time_1e10_W_per_m_K2_s": {"300 K": 10, "600 K": 28, "900 K": 40}, "doping_at_that_power_factor_per_cm3": {"300 K": 1e+21, "600 K": 1e+21, "900 K": 1e+21}, "seebeck_coefficient_at_that_power_factor_microvolt_per_K": {"300 K": 68, "600 K": 119, "900 K": 157}, "with_a_coefficient_of_at_least_100_microvolt_per_K": {"highest_power_factor_over_relaxation_time_1e10_W_per_m_K2_s": {"300 K": 4.1}, "doping_at_that_power_factor_per_cm3": {"300 K": 5e+19}, "seebeck_coefficient_at_that_power_factor_microvolt_per_K": {"300 K": 139}}, "gap_of_these_bands_eV": 2.54}, "structure": {"cell": {"a": 6.574, "b": 8.04, "c": 6.349}, "sites": [["Mg", "4a", 0.0881, 0.1205, 0], ["Si", "4a", 0.0694, 0.626, 0.0038], ["P", "4a", 0.0524, 0.6072, 0.3593], ["P", "4a", 0.1029, 0.1458, 0.3997]], "relaxed_in": "r²SCAN", "starting_structure": "a calculated one from the Alexandria database"}, "ground_state": {"method": "r²SCAN", "program": "dft", "energy_above_hull_meV_per_atom": 0, "magnetic_order": "none"}, "notes_on_the_results": {"notes": ["The bands are r²SCAN's, corrected by a fit to HSE06's own levels at 38 k-points. Near the edges the fit misses a point that is left out of it by about 2 meV, on average.", "The bands have a gap of 2.54 eV, against a gap of 2.12 eV in r²SCAN with spin–orbit coupling.", "Within 0.3 eV of their top, the valence bands have maxima at Γ (one valley), at Γ (one valley, 0.18 eV lower) and at the zone-boundary point k = (0, 0.5, 0.5) (one valley, 0.27 eV lower). Here k is in the reciprocal axes of the conventional cell. Valleys with a barrier of under 15 meV between them count as one. Where two bands cross, the interpolation can make the crossing look like a valley.", "The sums count the calculated bands' states within 1.2 eV of the band edges, with BoltzTraP2's limit on the Fermi function's argument (fd._FD_XMAX) set to 60. For the second set, our script finds the mean squared velocity at each energy in bins of 0.005 meV, on up to eight randomly shifted k-meshes.", "BoltzTraP2 interpolated the bands from 1,074 k-points that symmetry leaves distinct, and misses further points near the edges by about 2 meV. The crystal's lattice planes lie up to 8.0 Å apart, so each k-point near a band edge was put on a line of 16 across the zone, at right angles to those planes. As a check, the sums were repeated with lines of half as many, and with a Fourier series that is smoother from one line to the next, each time with other random shifts. That changes the given tables of Seebeck coefficients and conductivities by 2% or less, with a coefficient's size taken as at least 86 μV/K and at most 500.", "The highest power factor is sought among the dopings of 10¹⁷ to 10²¹ per cm³ that give the coefficient the carriers' own sign, and leave the Fermi level within 0.5 eV of the gap. At 300, 600 and 900 K it is still rising at one of those limits. At 300 K its coefficient is under 100 μV/K in size, so the carriers' own conduction of heat would leave a poor thermoelectric."]}, "run_times": {"this_property": ["r²SCAN+SOC single point with band energies, 9 runs (16 atoms, 36 k-points): from 13 s (bands at 8 k-points) to 74 s (bands at 126 k-points) on 16 vCPUs (AMD EPYC), summing to 5.8 min.", "Gaussian-process model of a hybrid's correction to the bands, 3 runs: 6 to 7 s each on 4 vCPUs (AMD EPYC), summing to 19 s.", "HSE06+SOC single point with band energies, 2 runs (16 atoms, 18 k-points, light settings): 2.9 min (bands at 12 k-points) and 3.5 min (bands at 18 k-points) on 16 vCPUs (AMD EPYC).", "r²SCAN+SOC single point with band energies, 5 runs (16 atoms, 36 k-points, bands at 121 k-points): 2.1 to 4.3 min each on 16 vCPUs (Intel Xeon), summing to 13 min.", "BoltzTraP2, band interpolation and Boltzmann transport, 3 runs (16 atoms, 28 bands): from 31 s (1,074 irreducible k-points) to 54 s (985 irreducible k-points) on 4 vCPUs (AMD EPYC), summing to 2.2 min.", "BoltzTraP2, band interpolation and search for valleys (16 atoms, 28 bands, 475 irreducible k-points): 16 s on 4 vCPUs (AMD EPYC).", "Together these used 7.0 vCPU-hours."]}}